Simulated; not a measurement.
{"material": "LaS on diamond(001)", "family": "contacts to diamond", "design": {"semiconductor": "diamond", "face": "(001)", "contact": "LaS", "termination": null}, "name": "LaS on diamond(001)", "semiconductor": "diamond", "semiconductor_face": "(001)", "contact": "LaS", "contact_structure": "relaxed from COD 1539531", "contact_space_group": "Fm-3m", "spin": "none, so any magnetic order is left out", "terminating_element": null, "segregated_element": null, "method": "Periodic cells of alternating semiconductor and contact, each with two interfaces and its own orientation of the contact, which takes the strain. The learned potential PET-MAD chose each cell's endings and arrangement. Our DFT code then relaxed all but the semiconductor's middle in r²SCAN (PAW, 480 eV). A barrier joins r²SCAN's Fermi level to the bulk's HSE06 band edges through the electrostatic potential in that middle, with spin–orbit coupling in the valence edge. It and the interface energy are means of the cell's two interfaces. The interface energy is against the bulk semiconductor and the strained contact, whose strain energy is the learned potential's, at the chemical potentials given, which are in the middle of any range that is left free, and against the pure element for any added atoms. That with no reservoir has each cell at the potentials that favour it least, of those that the two crystals allow. A relaxation has settled once its forces are under 0.12 eV/Å and the next step promises under 0.03 eV, or once they are under 0.35 eV/Å and two steps have gained under 0.03 eV.", "check_against_measurements": {"summary": "This method failed its comparison with measurements on such contacts. Against published hole barriers of 38 contacts on bare or terminated diamond, it was 0.62 eV off (root mean square), and 0.31 eV too high on average. The difference between two contacts or terminations was 0.66 eV off, which ties with the 0.67 eV of predicting none. Compounds and interface energies are unchecked. That comparison came before terminated faces were made to keep their order, and a rerun of most of those cases was no better. The calculated gap is 5.30 eV, against a measured 5.47 (as quoted by Baumann and Nemanich, Journal of Applied Physics 83, 2072, 1998). So these values are this method's, and aren't known to be a real contact's.", "properties": {}}, "notes": ["with one cell, the barrier is that of the arrangement found, and another search could give a different one", "every interface is clean and at 0 K; the search lets the outer 3 to 4 Å of each crystal mix, which for a reactive metal can take up most or all of the contact, as that may be only 11 Å thick", "the search is short and can miss the lowest arrangement, and the barriers have no image lowering or band bending", "the k-mesh is shifted to leave out the zone's centre, so states at a band's very edge aren't sampled; a negative barrier means that the Fermi level lies in the band, and its size is rough", "VASP supplied the band edges' small steps from the k-mesh to the true extrema, and the spin–orbit shift"], "electron_barrier_eV": 4.19, "hole_barrier_eV": 1.11, "hse06_band_gap_eV": 5.3, "interface_energy_J_per_m2": 3.97, "interface_energy_with_no_reservoir_J_per_m2": 3.97, "values_are": "means over the cells", "cells_without_a_result": 0, "barrier_standard_error_eV": 0.28, "barrier_standard_error_is": "from the difference between a cell's two interfaces", "chemical_potentials_against_the_elements_eV": {"C": 0.0, "La": -2.44, "S": -2.44}, "cells": [{"contact_face": "(100)", "contact_strains_percent": [-4.4, -4.4], "area_angstrom2": 31.7, "formula": "C93La10S10", "electron_barrier_eV": 4.19, "hole_barrier_eV": 1.11, "interface_energy_J_per_m2": 3.97, "rough_electron_barriers_at_the_semiconductors_upper_and_lower_faces_from_the_field_in_its_middle_eV": [4.47, 3.91], "k_mesh": [6, 6, 1], "largest_force_eV_per_angstrom": 0.275, "relaxation_settled": true, "thickest_mixed_layer_angstrom": 0.0, "contact_atoms": 20, "contact_atoms_over_3.6_angstrom_from_the_semiconductors": 14, "structure_from_the_learned_potential": {"lattice_angstrom": [[2.518, 5.035, 0.0], [-5.035, 2.518, 0.0], [3.072, 1.227, 33.981]], "species": ["S", "S", "La", "La", "S", "S", "La", "La", "C", "C", "C", "C", "C", "C", "C", "C", "C", "C", "C", "C", "C", "C", "C", "C", "C", "C", "C", "C", "C", "C", "C", "C", "C", "C", "C", "C", "C", "C", "C", "C", "C", "C", "C", "C", "C", "C", "C", "C", "C", "C", "C", "C", "C", "C", "C", "C", "C", "C", "C", "C", "C", "C", "C", "C", "C", "C", "C", "C", "C", "C", "C", "C", "C", "C", "C", "C", "C", "C", "C", "C", "C", "C", "C", "C", "C", "C", "C", "C", "C", "C", "C", "C", "C", "C", "C", "C", "C", "C", "C", "C", "C", "La", "La", "S", "S", "La", "La", "S", "S", "La", "La", "S", "S"], "cartesian_positions_angstrom": [[-1.133, 0.6, -13.897], [-2.392, 4.364, -13.788], [0.13, 3.112, -13.718], [-3.655, 1.849, -13.7], [0.161, 3.168, -10.912], [-3.676, 1.822, -10.848], [-2.399, 4.321, -10.165], [-1.145, 0.644, -9.431], [-1.256, 2.924, -7.962], [-1.192, 4.555, -7.946], [-3.792, 4.544, -7.901], [-3.812, 3.053, -7.793], [-2.518, 4.942, -7.153], [-2.5, 2.599, -7.143], [-0.005, 2.511, -7.144], [-0.068, 4.958, -7.106], [-4.959, 2.586, -7.079], [-0.012, 6.287, -6.316], [-2.497, 6.29, -6.324], [0.09, 3.763, -6.236], [-0.097, 1.277, -6.201], [-2.498, 3.775, -6.136], [-1.258, 6.295, -5.383], [1.292, 3.767, -5.359], [-1.295, 1.251, -5.337], [-1.232, 3.762, -5.305], [-3.79, 3.796, -5.313], [-1.249, 5.044, -4.457], [1.255, 5.024, -4.455], [-3.784, 2.518, -4.46], [-3.768, 5.039, -4.44], [-1.268, 2.508, -4.44], [0.0, 5.036, -3.561], [-2.518, 2.518, -3.561], [-2.518, 5.036, -3.561], [0.0, 0.0, -3.561], [0.0, 2.518, -3.561], [0.0, 6.294, -2.67], [-2.518, 3.777, -2.67], [-2.518, 6.294, -2.67], [0.0, 1.259, -2.67], [0.0, 3.777, -2.67], [1.259, 3.777, -1.78], [-1.259, 1.259, -1.78], [-1.259, 3.777, -1.78], [-1.259, 6.294, -1.78], [-3.777, 3.777, -1.78], [1.259, 5.036, -0.89], [-1.259, 2.518, -0.89], [-1.259, 5.036, -0.89], [-3.777, 2.518, -0.89], [1.259, 2.518, -0.89], [-2.518, 5.036, 0.0], [0.0, 0.0, 0.0], [0.0, 2.518, 0.0], [0.0, 5.036, 0.0], [-2.518, 2.518, 0.0], [-2.518, 6.294, 0.89], [0.0, 1.259, 0.89], [0.0, 3.777, 0.89], [-2.518, 1.259, 0.89], [-2.518, 3.777, 0.89], [-1.259, 3.777, 1.78], [-1.259, 6.294, 1.78], [-3.777, 3.777, 1.78], [1.259, 3.777, 1.78], [-1.259, 1.259, 1.78], [-1.259, 5.036, 2.67], [-3.777, 2.518, 2.67], [1.259, 2.518, 2.67], [1.259, 5.036, 2.67], [-1.259, 2.518, 2.67], [0.0, 2.518, 3.561], [0.0, 5.036, 3.561], [-2.518, 2.518, 3.561], [-2.518, 5.036, 3.561], [0.0, 0.0, 3.561], [-2.535, 3.786, 4.441], [0.012, 6.285, 4.443], [-0.005, 3.769, 4.454], [-2.519, 6.302, 4.456], [-0.011, 1.26, 4.455], [-1.244, 6.308, 5.306], [-1.28, 3.761, 5.31], [-3.789, 3.808, 5.345], [-1.258, 1.226, 5.357], [1.256, 3.773, 5.37], [-1.268, 5.039, 6.149], [-3.77, 2.593, 6.205], [-1.281, 2.446, 6.212], [1.248, 2.541, 6.318], [1.261, 5.006, 6.319], [-2.438, 7.486, 7.092], [-0.092, 2.575, 7.093], [-2.528, 2.516, 7.121], [-2.44, 5.024, 7.147], [-0.091, 5.038, 7.147], [-0.364, 6.307, 7.932], [-2.176, 3.759, 7.938], [-2.038, 6.363, 7.941], [-0.486, 3.7, 7.947], [0.011, 1.274, 9.349], [-1.242, 5.02, 9.964], [1.287, 3.696, 11.218], [-2.456, 2.453, 11.29], [-0.579, 3.065, 13.488], [-1.844, 6.871, 13.504], [0.669, 5.589, 14.281], [-3.091, 4.346, 14.258], [-3.097, 4.337, 17.108], [0.68, 5.596, 17.157], [-0.581, 3.079, 17.156], [-1.838, 6.857, 17.12]]}, "structure_relaxed_in_r2scan": {"lattice_angstrom": [[2.518, 5.035, 0.0], [-5.035, 2.518, 0.0], [3.003, 1.237, 33.807]], "species": ["S", "S", "La", "La", "S", "S", "La", "La", "C", "C", "C", "C", "C", "C", "C", "C", "C", "C", "C", "C", "C", "C", "C", "C", "C", "C", "C", "C", "C", "C", "C", "C", "C", "C", "C", "C", "C", "C", "C", "C", "C", "C", "C", "C", "C", "C", "C", "C", "C", "C", "C", "C", "C", "C", "C", "C", "C", "C", "C", "C", "C", "C", "C", "C", "C", "C", "C", "C", "C", "C", "C", "C", "C", "C", "C", "C", "C", "C", "C", "C", "C", "C", "C", "C", "C", "C", "C", "C", "C", "C", "C", "C", "C", "C", "C", "C", "C", "C", "C", "C", "C", "La", "La", "S", "S", "La", "La", "S", "S", "La", "La", "S", "S"], "cartesian_positions_angstrom": [[-1.079, 0.647, -13.804], [-2.352, 4.394, -13.637], [0.179, 3.162, -13.713], [-3.608, 1.881, -13.676], [0.228, 3.23, -10.903], [-3.656, 1.904, -10.78], [-2.327, 4.376, -10.154], [-1.135, 0.762, -9.482], [-1.246, 2.933, -7.994], [-1.171, 4.578, -7.933], [-3.785, 4.529, -7.881], [-3.811, 3.045, -7.765], [-2.513, 4.966, -7.158], [-2.497, 2.597, -7.154], [-0.009, 2.51, -7.14], [-0.061, 4.959, -7.09], [-4.976, 2.586, -7.082], [-0.014, 6.291, -6.311], [-2.501, 6.298, -6.309], [0.084, 3.754, -6.229], [-0.096, 1.282, -6.198], [-2.496, 3.781, -6.148], [-1.256, 6.29, -5.38], [1.287, 3.77, -5.352], [-1.299, 1.257, -5.34], [-1.235, 3.758, -5.31], [-3.791, 3.798, -5.313], [-1.25, 5.033, -4.458], [1.258, 5.031, -4.455], [-3.784, 2.52, -4.461], [-3.769, 5.044, -4.441], [-1.266, 2.506, -4.438], [0.0, 5.036, -3.561], [-2.518, 2.518, -3.561], [-2.518, 5.036, -3.561], [0.0, 0.0, -3.561], [0.0, 2.518, -3.561], [0.0, 6.294, -2.67], [-2.518, 3.777, -2.67], [-2.518, 6.294, -2.67], [0.0, 1.259, -2.67], [0.0, 3.777, -2.67], [1.259, 3.777, -1.78], [-1.259, 1.259, -1.78], [-1.259, 3.777, -1.78], [-1.259, 6.294, -1.78], [-3.777, 3.777, -1.78], [1.259, 5.036, -0.89], [-1.259, 2.518, -0.89], [-1.259, 5.036, -0.89], [-3.777, 2.518, -0.89], [1.259, 2.518, -0.89], [-2.518, 5.036, 0.0], [0.0, 0.0, 0.0], [0.0, 2.518, 0.0], [0.0, 5.036, 0.0], [-2.518, 2.518, 0.0], [-2.518, 6.294, 0.89], [0.0, 1.259, 0.89], [0.0, 3.777, 0.89], [-2.518, 1.259, 0.89], [-2.518, 3.777, 0.89], [-1.259, 3.777, 1.78], [-1.259, 6.294, 1.78], [-3.777, 3.777, 1.78], [1.259, 3.777, 1.78], [-1.259, 1.259, 1.78], [-1.259, 5.036, 2.67], [-3.777, 2.518, 2.67], [1.259, 2.518, 2.67], [1.259, 5.036, 2.67], [-1.259, 2.518, 2.67], [0.0, 2.518, 3.561], [0.0, 5.036, 3.561], [-2.518, 2.518, 3.561], [-2.518, 5.036, 3.561], [0.0, 0.0, 3.561], [-2.524, 3.785, 4.446], [0.003, 6.286, 4.446], [-0.003, 3.772, 4.46], [-2.515, 6.299, 4.458], [-0.0, 1.259, 4.456], [-1.246, 6.299, 5.322], [-1.274, 3.764, 5.32], [-3.774, 3.805, 5.345], [-1.264, 1.226, 5.344], [1.26, 3.777, 5.371], [-1.26, 5.03, 6.184], [-3.754, 2.586, 6.206], [-1.284, 2.444, 6.208], [1.248, 2.539, 6.304], [1.265, 5.014, 6.306], [-2.434, 7.481, 7.073], [-0.086, 2.583, 7.075], [-2.519, 2.517, 7.126], [-2.458, 5.034, 7.156], [-0.063, 5.033, 7.157], [-0.32, 6.306, 7.962], [-2.201, 3.764, 7.964], [-2.057, 6.389, 7.963], [-0.46, 3.676, 7.966], [0.02, 1.261, 9.505], [-1.244, 5.034, 9.942], [1.278, 3.767, 11.27], [-2.489, 2.499, 11.337], [-0.604, 3.121, 13.475], [-1.859, 6.922, 13.5], [0.647, 5.637, 14.24], [-3.109, 4.404, 14.214], [-3.131, 4.387, 17.091], [0.67, 5.658, 17.112], [-0.604, 3.151, 17.087], [-1.855, 6.899, 17.007]]}}], "run_times": ["structure search with the learned potential PET-MAD (113 atoms): 499 s on 16 vCPUs (Intel Xeon).", "r²SCAN relaxation in our DFT code (113 atoms): 126 s on 16 vCPUs (AMD EPYC).", "r²SCAN single point in our DFT code (113 atoms): 136 s on 16 vCPUs (AMD EPYC)."]}